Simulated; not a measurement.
{"formula": "Cu2HgSiTe4", "space_group": "I-42m", "property": "point defect", "of": {"defect": "Cu on Si's site"}, "method": {"name": "r²SCAN+rVV10 supercell at one k-point, searched from several starting structures in PBEsol, corrected for its size, and set against HSE06's band edges, with the energies of the states that are stable or nearly so from a larger supercell of 128 atoms", "program": "VASP 6.6.1, with our DFT code for the band edges and the permittivity, and pydefect 0.10.1 for the correction", "known_error": "This sort of defect wasn't checked systematically, but donors' levels deeper than 0.1 eV were 0.4 eV from measured ones on average, and anion vacancies' 0.6 eV; formation energies were 0.5 eV off for Schottky and Frenkel pairs, nearly all in halides, and a like calculation of neutral oxygen vacancies was 0.8 eV off; those tests had no larger supercell."}, "notes": ["Where Cu has a partly filled d or f shell, its levels are less sure, since r²SCAN misplaces such a shell.", "The remaining notes are on the crystal's structure and ground state.", "The ground state's two gaps alone don't show whether spin–orbit coupling has inverted the bands.", "r²SCAN+rVV10 puts Cu's and Ag's filled d levels too high, so such a compound's gap is typically 0.6 to 1.1 eV too narrow, and can close.", "With spin–orbit coupling a gap in r²SCAN+rVV10 is usually too narrow, unless the bands are inverted, so it needn't be nearer the real one than the gap without."], "caution": "Some of these results are doubtful; see the notes after them.", "values": {"host_band_gap_eV": 0.84, "stable_charges": [0, -1, -2], "further_charges_may_be_stable": true, "transition_levels": [{"charges": "0/-1", "above_valence_band_eV": null, "below_conduction_band_eV": null}, {"charges": "-1/-2", "above_valence_band_eV": null, "below_conduction_band_eV": null}], "formation_energy_with_fermi_level_at_valence_band_top_eV": {"0": null, "-1": null, "-2": 1.8, "-3": 2.91}, "formation_energy_with_fermi_level_in_mid_gap_eV": null, "growth_for_these_energies": {"favours_the_defect": "most", "chemical_potentials_from_elements_at_0_K_eV": {"Cu": -0.08, "Si": -0.11}, "in_equilibrium_with": ["solid HgTe from the Materials Project", "solid Cu₃SiTe₄ from Alexandria"]}, "opposite_growth": {"chemical_potentials_from_elements_at_0_K_eV": {"Cu": -0.09, "Si": -0.08}, "in_equilibrium_with": ["solid Cu₄Si from our own calculations", "solid Cu₃SiTe₄ from Alexandria", "solid Hg₂SiTe₄ (structure by analogy)"], "adds_to_formation_energy_eV": 0.04}, "unpaired_electrons": {"-1": 2, "-2": 1}}, "structure": {"cell": {"a": 6.116, "c": 11.78}, "sites": [["Cu", "4d", 0, 0.5, 0.25], ["Hg", "2a", 0, 0, 0], ["Si", "2b", 0, 0, 0.5], ["Te", "8i", 0.2295, 0.2295, 0.3646]], "relaxed_in": "r²SCAN+rVV10", "starting_structure": "a calculated one from the Materials Project"}, "ground_state": {"method": "r²SCAN+rVV10", "program": "our DFT code", "energy_above_hull_meV_per_atom": 0, "magnetic_order": "none"}, "notes_on_the_results": {"notes": ["Charges from +1 to −3 were calculated, in a supercell of 48 atoms whose images lie 11.3 Å apart. There, at one mean-value k-point, away from Γ, VASP relaxed 18 defect structures with PBEsol, and then, with r²SCAN+rVV10, the best at each charge that the defect held. A relaxation stops, often at its first step in the second functional, once it is predicted to gain under 4 meV more in the first or 8 meV in the second, and that gain is counted. One that runs out of steps may have up to 50 meV left. The size correction (after Kumagai and Oba) uses a static permittivity of 13.5 to 16.0 by axis, from our DFT code's perturbation theory with r²SCAN. That functional gives this crystal a direct gap of only 0.36 eV, so the permittivity is a rough one, from a coarse k-mesh that avoids the points of high symmetry.", "Aligned by the mean electrostatic potential, HSE06's valence-band top lies 0.41 eV below r²SCAN+rVV10's, and its conduction-band bottom 0.14 eV above r²SCAN+rVV10's, whose gap is 0.30 eV with the supercell's settings. These values leave out spin–orbit coupling, which narrows the ground state's gap by 0.16 eV. Unless it is said below, a deep level stays put while those edges move, so its depth changes by that edge's shift.", "With r²SCAN+rVV10, VASP also relaxed the states that are stable or nearly so in a larger supercell, of 128 atoms whose images lie 17.0 Å apart, and corrected them likewise. That changed their energies by +0.11 eV at 0, +0.09 eV at −1, +0.09 eV at −2 and +0.04 eV at −3. The results include those changes, while the structures and any other state's energy are the first cell's. Counting from the valence-band top, the first cell alone gave (0/−1) not settled; (−1/−2) at 0.71 eV. Not all of that is settled.", "The level (0/−1) isn't given: a further hole may well be held like the one before it, but this method can't show how deeply. It isn't known whether the defect can turn positive. It isn't clear whether one of its orbitals shifts with a band edge from r²SCAN to HSE06, which leaves its level (−1/−2) unsettled.", "At a charge of −2, with one unpaired electron and 34% of the atoms' spin on one Cu and two Te, it has 4 Te at 2.53 Å, where Si had 4 Te at 2.55 Å. At a charge of −1, with two unpaired electrons and 33% of the atoms' spin on one Cu and three Te, it has 4 Te at 2.51 to 2.54 Å, where Si had 4 Te at 2.55 Å.", "These further numbers aren't settled. By r²SCAN+rVV10's own states, at +1, 0, −1, −2 and −3, (0/−1) lies 0.24 eV inside the valence band. A carrier in a wide orbital is counted from its band edge there, and moves with it from r²SCAN to HSE06. The energy of so spread a hole depends on the cell. At its one k-point, the perfect crystal's highest filled level lies 0.16 eV below the valence-band top.", "The closed shell at a charge of −3 didn't come out stable, but may be, since in r²SCAN the size correction and the valence-band top's move to HSE06's come to over two thirds of its level's height.", "These numbers aren't settled, and are only for information. With the Fermi level at the valence-band top, the formation energy came out at 1.07 eV or less at a charge of 0 and 1.09 eV at −1. A bound isn't a run's energy, but that of the next charge with a weakly bound carrier added. Counted from the valence-band top, the runs put the level (−1/−2) at 0.71 eV. In mid-gap the formation energy came out at 0.67 eV.", "With the Fermi level at the valence-band top, the formation energy is 1.79 eV at a charge of +1. By these runs that charge is never stable, and in a larger cell the defect may not keep it.", "At a charge of −3, where it isn't stable, the last carriers may be the band's own, which only so small a cell holds near the defect. Each charge's spin was chosen at a k-point that splits degenerate levels, and in PBEsol unless another came close there, so a higher one may be the true one. Only the nearest neighbours are listed, so longer bonds may be left out."]}, "run_times": {"this_property": ["Our DFT code, r²SCAN single point, 2 runs (8 atoms): 7 s (75 k-points) and 16 s (200 k-points) on 4 vCPUs (AMD EPYC).", "Our DFT code, r²SCAN single point with band energies, 4 runs (8 atoms, 5×5×5 k-mesh): from 11 s (bands at 3 k-points) to 19 s (bands at 70 k-points) on 4 vCPUs (AMD EPYC), summing to 55 s.", "Our DFT code, HSE06 single point with band energies (8 atoms, 75 k-points, bands at 2 k-points): 59 s on 16 vCPUs (AMD EPYC).", "Our DFT code, HSE06 single point (8 atoms, 75 k-points): 40 s on 16 vCPUs (AMD EPYC).", "Our DFT code, r²SCAN DFPT permittivity and Born charges with their ground state (8 atoms, 75 k-points): 3.9 min on 16 vCPUs (AMD EPYC).", "Our DFT code, r²SCAN DFPT Γ-point phonons with their ground state (8 atoms, 75 k-points): 12 min on 16 vCPUs (AMD EPYC).", "pydefect, finite-size charge corrections, 23 runs: 2 to 4 s each on 4 vCPUs (AMD EPYC), summing to 74 s.", "Its runs, timed or not, include those on the perfect crystal, and any on an element, but not those behind its hull of competing phases."]}}